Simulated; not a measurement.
{"formula": "Cu2Te2Se", "space_group": "P-1", "property": "band gap", "method": {"name": "HSE06, without phonons or spin–orbit coupling, but for the values that name the coupling", "program": "dft", "known_error": "In our tests HSE06 closed several narrow gaps, of up to 0.3 eV, and an optical one of 0.75 eV. A zero can also be false where the real crystal has a lower symmetry."}, "notes": ["The calculation keeps the crystal's symmetry, so it could miss a gap that needs orbitals or charges to order, or atoms to pair.", "The remaining notes are on the crystal's structure and ground state.", "r²SCAN puts Cu's and Ag's filled d levels too high, so such a compound's gap is typically 0.6 to 1.1 eV too narrow, and can close."], "structure": {"cell": {"a": 4.161, "b": 7.865, "c": 8.176, "alpha": 101.17, "beta": 103.09, "gamma": 104.14}, "sites": [["Cu", "2i", 0.0576, 0.1611, 0.4738], ["Cu", "2i", 0.204, 0.7476, 0.0986], ["Te", "2i", 0.0501, 0.6234, 0.7702], ["Te", "2i", 0.4337, 0.0826, 0.2775], ["Se", "2i", 0.2607, 0.3213, 0.7698]], "relaxed_in": "r²SCAN", "starting_structure": "a calculated one from the Alexandria database"}, "values": {"band_gap_eV": 0.0, "band_gap_with_spin_orbit_eV": 0.0}, "ground_state": {"method": "r²SCAN", "program": "dft", "energy_above_hull_meV_per_atom": 105, "band_gap_eV": 0.0, "band_gap_with_spin_orbit_eV": 0.0, "magnetic_order": "none"}, "notes_on_the_results": {"notes": ["The valence and conduction bands overlap, by at least 0.14 eV.", "When HSE06 is made self-consistent with spin–orbit coupling, any gap is still under 0.05 eV."]}, "run_times": {"this_property": ["HSE06 single point with band energies (10 atoms, 72 k-points, bands at 9 k-points): 4.6 min on 16 vCPUs (AMD EPYC).", "HSE06 single point (10 atoms, 72 k-points): 3.1 min on 16 vCPUs (AMD EPYC).", "HSE06+SOC single point with band energies (10 atoms, 72 k-points, bands at 2 k-points): 5.0 min on 32 vCPUs (AMD EPYC).", "Together these used 4.7 vCPU-hours."]}}